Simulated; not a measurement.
{"material": "amorphous SiO₂/largely crystalline HfO₂ with an oxide layer of Th", "family": "dipole layers between amorphous silica and largely crystalline hafnia", "design": {"dopant": "Th", "codopant": null, "share": 50}, "added_cations_1e14_per_cm2": {"Th": 7.26}, "method": "Learned potentials made this structure. NEP89 quenched the two films, and PET-MAD relaxed them, and then, with every mass set to 25 u, melted the middle of the stack at 5000 K, held it at 3200 K for 4.5 ps, cooled it to 1400 K in 9 ps and then to 100 K, and relaxed it. r²SCAN at 500 eV (PAW, Γ point, dipole correction) then relaxed it for up to 12 steps, towards 0.12 eV/Å. Atoms tagged 0 stayed where the potentials put them, and those tagged 2 moved as one body. The undoped stacks' and crystalline oxides' values were calculated beforehand in the DFT code, with the same PAW files. A threshold shift is the vacuum step of a blank, which is the same stack with a layer of HfO₂, less this stack's.", "check_against_measurements": "This method missed its check: for six elements, differences between mean shifts were 0.32 V off, where 0.25 was allowed and predicting no change gives 0.44. That supports a large change's direction, and not its size. The other quantities are unchecked. No measured shift was compared for Th.", "limits": "There is no silicon channel, gate metal or fixed charge, and the layer was put at the interface by hand. The potentials have no explicit long-range electrostatics. PET-MAD's energies favour large dipoles more than r²SCAN's do, so it probably exaggerates differences between layers. The slab's free faces can set its gap. The melt's height is fixed by an assumed volume for each oxide, which the added thickness mostly repeats.", "note": "This is one small glass. Its step scatters from glass to glass by 0.6 to 1.2 V, depending on the layer, so only the mean of many is a prediction. A state's shares are as the DFT code divides it among the atoms, and another division would give other shares.", "zero_of_the_shifts": "The blank only adds HfO₂ to HfO₂, which should shift nothing, yet its vacuum step lies 0.26 ± 0.05 V from that of the stack with no layer, for an unknown cause. So the zero of these shifts is unsure by about that much, and those from the blank were mostly more negative than the measured ones.", "threshold_shift_of_all_cells_V": {"mean": -0.469, "standard_error": 0.066, "cells": 127, "mean_from_the_stack_with_no_layer": -0.197}, "r2SCAN": {"vacuum_step_hafnia_less_silica_eV": -1.548, "slab_gap_eV": 4.175, "highest_filled_state_shares": {"Si": 0.01, "O": 0.9, "Hf": 0.02, "Th": 0.08}, "lowest_empty_state_shares": {"Si": 0.0, "O": 0.4, "Hf": 0.59, "Th": 0.0}, "threshold_shift_V": -0.305, "largest_force_left_eV_per_angstrom": 0.414, "dopants": {"Th": {"effective_coordination_number": 5.81, "oxygen_bond_angstrom": 2.352, "share_of_its_oxygens_on_Si": 0.28, "share_of_its_oxygens_on_Hf": 0.66}}, "Si_O_Si_bridges": 43, "oxygens_on_one_Si": 10, "O_O_bonds": 0}, "structure_from_the_learned_potentials": {"cell_angstrom": [10.5, 10.5, 29.0], "elements": "Si Si Si O O O O O Si O O O O O O O O O Si O Si O O O Si O O O O O Si O Si O O Si Si O Si Si Si O O O Si O O O Si O O Si O Si Si O O O O O O O O Si O O O Si Si O Si Si Hf O O Hf Hf O Hf O O O O O O Hf O Hf O Hf Hf O O Hf Hf O O O O Hf O O Hf O O O O Hf Hf Hf O Hf O O O O O Hf O O O O O Hf O Hf Hf O Hf O O O Hf O Hf O O O O O Hf O O O O O O O Th Th Th Th O O Th O O O O O O O Th O Th Th O O", "tags": "101000110010010110110100101010110101100011110110011011010001100101011000122122212221121222221212122211121121112211112121112121221111222221211121111111111111111111111111", "positions_angstrom": [[5.983, 7.753, 11.288], [5.356, 6.507, 5.729], [5.483, 1.714, 9.024], [4.18, 5.397, 5.568], [1.628, 4.806, 5.497], [1.114, 8.47, 7.663], [3.395, 2.652, 11.887], [5.442, 4.112, 12.116], [8.049, 5.33, 5.941], [6.78, 2.412, 8.394], [10.158, 9.812, 12.283], [6.089, 2.103, 5.877], [2.906, 4.525, 7.792], [5.81, 1.29, 12.412], [0.042, 10.028, 5.865], [8.9, 1.517, 13.05], [7.544, 7.493, 11.515], [6.75, 5.894, 5.136], [2.77, 5.598, 9.041], [5.25, 6.705, 12.373], [1.043, 8.726, 6.071], [5.466, 7.774, 9.731], [2.514, 9.02, 5.512], [9.442, 9.755, 8.197], [0.482, 1.816, 9.381], [4.476, 9.098, 7.415], [1.224, 4.584, 14.757], [7.927, 3.803, 6.45], [2.34, 10.455, 11.976], [8.487, 1.21, 6.646], [0.108, 4.758, 10.312], [1.92, 1.456, 10.045], [0.017, 8.71, 8.821], [10.384, 4.76, 11.891], [3.513, 2.834, 5.856], [2.179, 1.563, 11.658], [9.184, 0.586, 11.769], [0.571, 7.324, 5.411], [4.574, 1.642, 6.229], [4.758, 7.742, 8.249], [5.836, 5.359, 13.103], [9.842, 1.212, 10.403], [5.698, 0.413, 9.927], [4.888, 2.937, 9.827], [0.358, 5.767, 5.85], [0.482, 3.391, 9.558], [0.879, 9.159, 10.116], [5.62, 6.753, 7.312], [9.351, 6.058, 8.376], [1.319, 5.758, 9.784], [9.156, 5.055, 9.598], [4.083, 9.208, 5.835], [3.641, 5.046, 10.341], [1.765, 7.938, 14.13], [9.804, 0.37, 7.069], [9.618, 7.444, 9.158], [4.896, 7.964, 5.11], [0.142, 5.61, 7.47], [4.504, 1.344, 7.833], [7.808, 10.389, 11.305], [1.087, 2.065, 12.71], [0.369, 1.413, 7.773], [4.37, 0.25, 5.411], [4.283, 3.732, 11.027], [9.456, 5.36, 5.114], [1.504, 7.998, 12.48], [3.315, 7.041, 8.416], [1.157, 9.368, 11.693], [6.211, 0.111, 11.436], [8.207, 6.273, 7.262], [3.06, 4.377, 6.169], [7.349, 2.369, 6.858], [4.721, 0.218, 19.79], [9.922, 5.356, 23.834], [6.425, 8.163, 23.889], [5.143, 2.2, 14.046], [1.175, 9.314, 23.458], [9.924, 0.106, 23.835], [8.172, 4.064, 23.463], [6.216, 4.024, 17.012], [1.174, 7.844, 22.068], [1.172, 5.32, 21.876], [2.922, 5.356, 23.829], [9.932, 0.708, 20.035], [1.922, 6.422, 17.622], [2.924, 1.48, 22.359], [6.696, 1.987, 15.142], [8.175, 9.313, 23.462], [6.42, 2.914, 23.89], [6.422, 1.477, 22.365], [1.173, 4.064, 23.457], [8.171, 2.593, 22.076], [1.132, 3.593, 19.455], [2.924, 6.73, 22.359], [8.097, 5.391, 19.678], [4.682, 0.07, 21.877], [6.513, 1.318, 20.222], [2.924, 8.166, 23.885], [4.679, 5.32, 21.878], [4.674, 4.064, 23.46], [3.714, 4.426, 18.53], [2.864, 6.509, 20.192], [1.282, 10.383, 19.704], [8.174, 7.843, 22.073], [6.147, 9.436, 19.326], [8.464, 8.808, 18.498], [8.172, 5.317, 21.879], [2.954, 8.05, 18.259], [6.578, 8.012, 17.863], [2.784, 2.683, 18.682], [4.676, 7.844, 22.071], [9.921, 1.478, 22.362], [3.194, 9.389, 19.762], [8.434, 3.532, 19.005], [3.532, 9.202, 16.778], [6.538, 6.657, 20.244], [8.173, 0.068, 21.88], [7.133, 5.348, 15.82], [6.423, 5.354, 23.836], [9.758, 9.499, 16.03], [4.766, 7.143, 18.415], [5.223, 4.785, 14.515], [1.172, 0.069, 21.875], [8.077, 10.49, 19.54], [9.926, 8.166, 23.886], [6.527, 2.751, 18.443], [4.677, 9.314, 23.46], [1.171, 2.593, 22.068], [1.108, 5.558, 19.506], [4.66, 1.692, 18.356], [7.968, 1.222, 17.893], [9.879, 6.353, 20.231], [6.425, 6.728, 22.363], [4.674, 2.595, 22.07], [9.923, 6.729, 22.361], [6.424, 0.104, 23.838], [2.925, 0.107, 23.828], [7.726, 6.266, 17.841], [2.921, 2.916, 23.883], [4.364, 0.439, 14.645], [4.765, 5.626, 19.763], [2.864, 1.351, 20.282], [9.924, 2.916, 23.887], [0.957, 8.695, 18.681], [7.386, 5.543, 13.578], [8.816, 4.063, 15.747], [5.836, 7.007, 16.034], [1.652, 0.921, 18.014], [3.028, 4.894, 15.803], [2.161, 0.891, 15.658], [8.188, 0.369, 15.465], [10.047, 3.111, 17.456], [7.441, 9.175, 14.029], [5.514, 9.204, 11.913], [10.013, 7.546, 17.021], [3.415, 2.776, 14.932], [3.081, 7.092, 14.591], [10.233, 5.282, 17.948], [1.99, 9.484, 14.576], [10.469, 1.77, 15.517], [8.482, 6.917, 15.472], [0.381, 7.355, 14.715], [4.956, 8.8, 14.931], [1.932, 3.152, 16.932], [10.123, 3.454, 13.746], [8.807, 7.63, 13.375], [6.2, 4.185, 19.813], [6.467, 9.512, 16.511]]}, "structure_after_r2SCAN": {"cell_angstrom": [10.5, 10.5, 29.0], "elements": "Si Si Si O O O O O Si O O O O O O O O O Si O Si O O O Si O O O O O Si O Si O O Si Si O Si Si Si O O O Si O O O Si O O Si O Si Si O O O O O O O O Si O O O Si Si O Si Si Hf O O Hf Hf O Hf O O O O O O Hf O Hf O Hf Hf O O Hf Hf O O O O Hf O O Hf O O O O Hf Hf Hf O Hf O O O O O Hf O O O O O Hf O Hf Hf O Hf O O O Hf O Hf O O O O O Hf O O O O O O O Th Th Th Th O O Th O O O O O O O Th O Th Th O O", "tags": "101000110010010110110100101010110101100011110110011011010001100101011000122122212221121222221212122211121121112211112121112121221111222221211121111111111111111111111111", "positions_angstrom": [[6.025, 7.861, 11.231], [5.356, 6.507, 5.729], [5.477, 1.724, 9.016], [4.18, 5.397, 5.568], [1.628, 4.806, 5.497], [1.114, 8.47, 7.663], [3.475, 2.771, 11.986], [5.597, 4.213, 11.911], [8.049, 5.33, 5.941], [6.78, 2.412, 8.394], [10.232, 10.04, 12.2], [6.089, 2.103, 5.877], [2.906, 4.525, 7.792], [5.9, 1.412, 12.376], [0.042, 10.028, 5.865], [8.945, 1.723, 12.945], [7.589, 7.654, 11.449], [6.75, 5.894, 5.136], [2.773, 5.611, 9.024], [5.292, 6.803, 12.283], [1.043, 8.726, 6.071], [5.484, 7.832, 9.698], [2.514, 9.02, 5.512], [9.442, 9.755, 8.197], [0.493, 1.926, 9.331], [4.476, 9.098, 7.415], [1.409, 4.714, 14.337], [7.927, 3.803, 6.45], [2.449, 10.495, 11.843], [8.487, 1.21, 6.646], [0.16, 4.704, 10.16], [1.848, 1.746, 10.219], [0.017, 8.71, 8.821], [10.56, 4.419, 11.713], [3.513, 2.834, 5.856], [2.253, 1.641, 11.795], [9.202, 0.759, 11.689], [0.571, 7.324, 5.411], [4.574, 1.642, 6.229], [4.758, 7.742, 8.249], [5.913, 5.446, 12.938], [9.808, 1.421, 10.334], [5.733, 0.435, 9.911], [4.777, 2.906, 9.784], [0.358, 5.767, 5.85], [0.475, 3.501, 9.135], [0.884, 9.264, 10.057], [5.62, 6.753, 7.312], [9.351, 6.058, 8.376], [1.324, 5.794, 9.753], [9.147, 5.084, 9.622], [4.083, 9.208, 5.835], [3.642, 5.088, 10.325], [1.726, 8.035, 14.006], [9.804, 0.37, 7.069], [9.632, 7.442, 9.163], [4.896, 7.964, 5.11], [0.142, 5.61, 7.47], [4.504, 1.344, 7.833], [7.857, 10.481, 11.276], [1.326, 1.956, 13.071], [0.369, 1.413, 7.773], [4.37, 0.25, 5.411], [4.323, 3.794, 10.982], [9.456, 5.36, 5.114], [1.404, 8.064, 12.366], [3.315, 7.041, 8.416], [1.194, 9.485, 11.618], [6.256, 0.206, 11.427], [8.207, 6.273, 7.262], [3.06, 4.377, 6.169], [7.349, 2.369, 6.858], [4.666, 0.55, 19.522], [9.881, 5.752, 23.56], [6.384, 8.558, 23.615], [5.085, 2.417, 13.935], [1.135, 9.71, 23.184], [9.883, 0.501, 23.561], [8.132, 4.459, 23.189], [6.111, 4.365, 16.83], [1.133, 8.24, 21.794], [1.131, 5.715, 21.602], [2.882, 5.752, 23.556], [9.88, 1.124, 19.731], [1.751, 6.761, 17.428], [2.883, 1.876, 22.086], [6.608, 2.214, 15.046], [8.135, 9.708, 23.189], [6.38, 3.309, 23.616], [6.382, 1.872, 22.091], [1.132, 4.46, 23.184], [8.13, 2.988, 21.802], [1.15, 3.901, 19.319], [2.884, 7.126, 22.086], [8.112, 5.713, 19.414], [4.641, 0.465, 21.603], [6.453, 1.658, 19.966], [2.884, 8.562, 23.611], [4.638, 5.716, 21.604], [4.633, 4.459, 23.186], [3.672, 4.782, 18.256], [2.821, 6.873, 19.938], [1.237, 10.771, 19.424], [8.134, 8.239, 21.8], [6.101, 9.768, 19.099], [8.413, 9.177, 18.199], [8.132, 5.712, 21.606], [2.858, 8.382, 18.016], [6.502, 8.312, 17.649], [2.758, 3.032, 18.388], [4.635, 8.24, 21.798], [9.881, 1.873, 22.088], [3.123, 9.748, 19.496], [8.339, 3.79, 18.895], [3.451, 9.476, 16.531], [6.511, 7.02, 19.956], [8.132, 0.463, 21.606], [7.129, 5.576, 15.638], [6.382, 5.75, 23.563], [9.631, 9.542, 15.514], [4.681, 7.479, 18.146], [5.201, 4.887, 14.295], [1.131, 0.465, 21.602], [8.016, 10.819, 19.299], [9.886, 8.561, 23.612], [6.457, 3.076, 18.229], [4.636, 9.71, 23.186], [1.131, 2.988, 21.795], [1.057, 5.859, 19.344], [4.614, 2.018, 18.102], [7.921, 1.539, 17.664], [9.846, 6.809, 20.01], [6.384, 7.123, 22.09], [4.633, 2.99, 21.796], [9.882, 7.124, 22.088], [6.383, 0.5, 23.565], [2.884, 0.502, 23.554], [7.662, 6.583, 17.617], [2.881, 3.312, 23.61], [4.195, 0.636, 14.329], [4.736, 5.975, 19.496], [2.832, 1.728, 20.012], [9.883, 3.311, 23.613], [0.88, 9.127, 18.363], [7.448, 5.63, 13.44], [8.835, 4.322, 15.683], [5.801, 7.238, 15.782], [1.578, 1.327, 17.76], [3.039, 5.148, 15.615], [2.073, 1.09, 15.333], [8.113, 0.595, 15.339], [10.015, 3.278, 17.46], [7.32, 9.421, 13.886], [5.519, 9.299, 11.871], [9.967, 7.782, 16.878], [3.518, 2.929, 15.126], [3.11, 7.282, 14.404], [10.038, 5.533, 17.964], [1.882, 9.595, 14.384], [10.306, 1.976, 15.486], [8.454, 7.139, 15.305], [0.423, 7.358, 14.66], [4.918, 9.009, 14.667], [1.713, 3.641, 16.779], [10.106, 3.632, 13.759], [8.825, 7.976, 13.34], [6.133, 4.53, 19.575], [6.339, 9.79, 16.31]]}, "run_times": ["melt and quench of 2 cells with the learned potential PET-MAD, 64 runs (168 atoms): 2,776 to 5,001 s each on 4 vCPUs (AMD EPYC, Intel Xeon).", "r²SCAN relaxation, 127 runs (168 atoms): 162 to 802 s each on 16 vCPUs (AMD EPYC, Intel Xeon).", "HSE06 single point, 4 runs (168 atoms): 509 to 933 s each on 16 vCPUs (AMD EPYC, Intel Xeon)."]}